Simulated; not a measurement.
{"formula": "AgZnGa2", "space_group": "Pmna", "property": "plasma frequency and Fermi velocity", "method": {"name": "r²SCAN", "program": "The DFT code and BoltzTraP2 26.3.1", "known_error": "In our tests on 28 metals, its plasma frequencies missed the measured ones by 13% in the median and were mostly too high, most of all in the magnets Fe and FeSn, at 1.7 and 2.6 times the measured."}, "notes": ["BoltzTraP2 interpolated the bands from 1690 irreducible k-points. The sums over the Fermi surface are at 300 K, without spin–orbit coupling. The plasma frequency is Drude's, unscreened. All electrons are taken to have one mean free path λ, which isn't calculated. Correlations that make electrons heavier are left out."], "values": {"plasma_frequency_eV": 7.75, "rms_fermi_velocity_1e5_m_per_s": 11.5, "resistivity_times_mean_free_path_1e-16_ohm_m2": 9.97, "lowest_plasma_frequency_eV": 7.36, "highest_plasma_frequency_eV": 8.45, "resistivity_times_mean_free_path_along_best_axis_1e-16_ohm_m2": 8.95, "resistivity_times_mean_free_path_along_worst_axis_1e-16_ohm_m2": 11.2}, "structure": {"cell": {"a": 9.06, "b": 4.586, "c": 3.292}, "sites": [["Ag", "2a", 0, 0, 0], ["Zn", "2c", 0.5, 0.5, 0], ["Ga", "4g", 0.25, 0.2544, 0.25]], "relaxed_in": "r²SCAN", "starting_structure": "a calculated one from the Alexandria database"}, "ground_state": {"method": "r²SCAN", "program": "dft", "energy_above_hull_meV_per_atom": 106, "magnetic_order": "none"}, "notes_on_the_results": {"notes": ["The plasma frequency is 8.45 eV along c, 7.40 along a and 7.36 along b, with a root mean square of 7.75. On their own k-mesh, these sums have 0.30 states per eV and atom at the Fermi level.", "The resistivity times λ is 8.95 × 10⁻¹⁶ Ω m² along c, 9.99 along a and 11.2 along b, with a harmonic mean of 9.97."]}, "run_times": {"this_property": ["r²SCAN single point with band energies (8 atoms, 324 k-points, bands at 108 k-points): 24 s on 4 vCPUs (Intel Xeon).", "r²SCAN single point with band energies, 6 runs (8 atoms, 324 k-points): from 8 s (bands at 249 k-points) to 35 s (bands at 1,690 k-points) on 16 vCPUs (AMD EPYC), summing to 92 s.", "BoltzTraP2, band interpolation and Boltzmann transport, 4 runs (8 atoms): from 9 s (6 bands, 108 irreducible k-points) to 23 s (8 bands, 1,690 irreducible k-points) on 4 vCPUs (AMD EPYC), summing to 53 s.", "Together these used 30 vCPU-minutes."]}}